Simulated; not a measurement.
{"formula": "ScRhGa5", "space_group": "P4/mmm", "property": "orbital make-up of the electronic states", "method": {"name": "r²SCAN, with Löwdin's projections of the states", "program": "our DFT code", "known_error": "In our tests on 61 crystals, our DFT code and VASP agreed within 0.05 eV on a centre and 1 point on a share nine times in ten, but another choice of orbitals often changes a share by 10 to 60% of itself, and typically moves a centre by 0.1 eV, or by 0.3 for an early metal's d and 0.7 for a metal's p."}, "notes": ["Our DFT code projects the states on free atoms' orbitals, made orthogonal by Löwdin's method, and our own script averages over energy, so counts and shares are approximate.", "A shell's centre is the mean energy of the middle 80% of its filled states, over all its element's atoms, and its marks are the means around their 10% and 90% points. Its count includes its share of the bonds, so a formally empty shell has one too.", "Energies are from the Fermi level, and states are counted down to −12 eV, or −17 for Sc 3d, Ga 4s and Ga 4p. A shell may have gaps between its marks, so its centre is a mean and needn't be a level. Weight in a distant band can pull a mark far out, and the centre too.", "Densities of states are of both spins, and are converged to about 5%, except beside narrow peaks and in dips. Those at the Fermi level are averaged over about 0.1 eV, so beside a steep edge they take in its tail.", "The rest of the states lies in shells that aren't named, such as most elements' outer s, or in no orbital, as between the atoms. Most metals' empty p shells aren't projected on, so their neighbours' counts and shares take in part of that weight.", "The d shell of Sc is wide enough to take in part of the neighbours' states, so its weight in the filled states and at the Fermi level can be too high."], "values": {"filled_shells": {"Sc 3d": {"electrons_per_atom": 2.1, "centre_eV": -2.41, "lower_mark_eV": -6.5, "upper_mark_eV": -0.5}, "Rh 4d": {"electrons_per_atom": 8.4, "centre_eV": -3.3, "lower_mark_eV": -5.4, "upper_mark_eV": -1.5}, "Ga 4s": {"electrons_per_atom": 1.1, "centre_eV": -6.84, "lower_mark_eV": -9.9, "upper_mark_eV": -2.7}, "Ga 4p": {"electrons_per_atom": 2.0, "centre_eV": -3.93, "lower_mark_eV": -8.6, "upper_mark_eV": -0.9}}, "states_at_the_fermi_level_per_eV_per_atom": 0.26, "mean_states_per_eV_per_atom_in_ranges_from_the_fermi_level": {"−1.5 to 0 eV": 0.34, "−0.3 to 0 eV": 0.29, "0 to 0.3 eV": 0.26, "0 to 1.5 eV": 0.36}, "shares_at_the_fermi_level_percent": {"Ga 4p": 49, "Sc 3d": 23, "Rh 4d": 15, "Ga 4s": 10, "the rest": 3}, "states_at_the_fermi_level_per_eV_per_atom_of_its_element": {"Sc 3d": 0.42, "Rh 4d": 0.28, "Ga 4s": 0.036, "Ga 4p": 0.18}}, "structure": {"cell": {"a": 4.205, "c": 6.647}, "sites": [["Sc", "1a", 0, 0, 0], ["Rh", "1b", 0, 0, 0.5], ["Ga", "1c", 0.5, 0.5, 0], ["Ga", "4i", 0, 0.5, 0.2944]], "relaxed_in": "r²SCAN", "starting_structure": "a calculated one from the Open Quantum Materials Database"}, "ground_state": {"method": "r²SCAN", "program": "our DFT code", "energy_above_hull_meV_per_atom": 0, "magnetic_order": "none"}, "notes_on_the_results": {"notes": ["Within 1.5 eV of the Fermi level the density of states, per eV and atom and averaged over about 0.1 eV, is highest (0.49) at the upper end of that range. Within 1.5 eV of the Fermi level it is lowest (0.26) at +0.15 eV."]}, "run_times": {"this_property": ["Our DFT code, r²SCAN single point with density of states (7 atoms, 486 k-points, 2,560-point k-mesh for the density of states): 25 s on 4 vCPUs (AMD EPYC)."]}}